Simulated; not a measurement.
{"film": "amorphous In–Zn oxide (In:Zn = 5:1)", "defect": "one added H", "method": "Plane-wave PAW DFT in VASP 6.6.1, with the potentials In_d, Ga_d_GW, Zn, O and H, at 450 eV, in a periodic amorphous cell of about 72 metal atoms, made self-consistent at the one k-point (¼, ¼, ¼). Each run begins with a rough one in PBEsol, which in a charged cell gives a BRMIX warning, as it starts from neutral atoms. Every run is a single point at a structure that r²SCAN relaxed in our DFT code, in a cell that a learned potential had quenched. A defect's structure is a minimum from a search about one site. It needn't be the lowest there, nor its charge the stable one. The cell has one defect for about 100 O, and a uniform background cancels any charge. Its O are matched to the perfect film's by the least movement, which also names any vacant site, and a distance from the defect is from the nearest of that site and its H. r²SCAN and LAK are meta-GGAs, and HSE06 is a screened hybrid. A shift is a core electron's binding energy, as XPS sees it, less its element's mean in the perfect cell. An initial-state shift has no hole, and is that of the depth of r²SCAN's 1s level, for the metals too. A shift with the hole comes from the cost in total energy of taking an electron from one atom's O 1s, In 3d, Ga 2p or Zn 2p shell and out of the cell, while the valence electrons relax, without spin, and the atoms and the other core electrons are held. That cost less the 1s level's depth is set against its mean over eight O, or two atoms of that metal, drawn at random from the perfect cell, and the difference is added to the initial-state shift. A defect's cell is aligned with the perfect one on the levels of the half of the atoms that lie furthest from the defect. The atoms described are any hydroxyl's O, the nearest metal to any H on metal and, where electrons are trapped, the nearby metal or pair of metals whose spheres gain most s electrons in r²SCAN. Beside an H, those must also match the metals that hold the electrons in our DFT code. If that leaves no O or no metal, the most changed one is added, which is that within 4 Å whose 1s level the defect moves most, up or down. In, Ga and Zn count as bonded to O within 2.65, 2.35 and 2.5 Å, and to H within 2.45, 2.2 and 2.25, and H to O within 1.3.", "film's_making": "The film is modelled by 7 cubic, periodic and stoichiometric cells of 174 atoms, with no surface and no hydrogen of their own. A learned potential cooled each from a melt, at 30 K/ps from 1,900 to 700 K, at no pressure. Most compositions were cooled more slowly, but those like this one then tend to crystallise. 1 more of this film's cells was dropped for beginning to crystallise. r²SCAN relaxed the cells to zero pressure, though a cube keeps a shear stress of about 1 GPa, and aged them: it put a vacancy (neutral, and +2) or a proton at each O, or a hydride beside each metal atom, relaxed, undid that and relaxed again, and kept any form that was over 0.04 eV lower with no O–O or metal–metal bond. A wider search can still find lower ones. A sputtered or ALD film isn't made so, and its structure may differ.", "known_errors": "An initial-state shift can have the wrong sign beside a defect: in our first 450 or so defects, r²SCAN's hole added 0.4 to 1.0 eV at a hydroxyl, and took 0.3 to 1.0 eV from a metal with trapped electrons, 0.2 ± 0.1 from a hydride's metal and 0.1 ± 0.2 from an O beside a vacancy. Beside a charged defect that was alone, with no free carriers, the shifts would be roughly 0.2 eV higher for each positive charge and lower for each negative one, which can be 100% of them, and that isn't added. The few drawn atoms leave the zero of the shifts with a hole unsure by about 0.04 eV, or 8% of a shift of 0.5 eV. In five defects' cells, a cutoff of 600 eV or four k-points moved r²SCAN's shifts by at most 0.01 eV, or 2% of their mean size. Between gases, such shifts were within about 5% of those of PySCF with all electrons, though each metal had only two or three gases. No larger cell was tried, and no second code has repeated a film.", "lab_check": "Against hydroxyls' measured O 1s shifts in eight crystalline hydroxides and oxyhydroxides, r²SCAN's were 14% (0.16 eV) off on average, mostly too small, which passes our bar of 25%. LAK's and HSE06's were 12% off. In amorphous InGaZnO₄, ZnGa₂O₄ and ZnAl₂O₄, seven separations of O 1s from a metal's line, less the same in that metal's own oxide, were 92% (0.23 eV) off in r²SCAN, which misses that bar, though the sources themselves scatter by 0.1 to 0.3 eV. The shifts of metal–metal bonds in GaSe and InSe had the right sign and were 33% too small, but are too few for a test. No shift at a vacancy or a hydride was checked.", "series": "XPS shifts: added H atoms in amorphous In–Zn oxide (In:Zn = 5:1)", "cell": {"name": "cell 3, site 164, from a later search", "atoms_with_no_defect": "In60 Zn12 O102", "side_Å": 13.24, "film's_density_g/cm³": 6.63}, "charge": "−1", "hydrogen_is": "H on metal", "atoms_within_4_Å_of_the_defect_or_described_below,_by_their_numbers_in_this_cell,_xyz_in_Å": "H 174: 0.00 0.00 0.00; In 45: -0.50 -1.66 -0.46; In 39: -1.70 1.45 -0.16; O 165: 0.24 1.92 -1.25; O 101: 1.77 -1.73 0.58; O 83: -2.38 -0.55 -0.91; O 99: -1.40 1.29 1.92; O 153: -0.76 -2.13 1.66; In 21: -0.26 -0.31 2.81; In 11: 2.70 0.06 1.24; O 131: 1.38 0.91 2.57; In 38: 2.15 1.38 -2.06; O 110: 0.81 -2.44 -2.14; Zn 62: 0.55 3.52 -0.06; O 126: 3.45 1.16 -0.37; O 130: -1.33 3.57 0.57; O 108: -2.53 2.19 -1.94; In 10: -0.93 1.94 -3.24; O 149: -1.40 -0.13 -3.65; O 112: -1.40 -3.51 -1.04; In 56: 1.17 -3.08 2.27", "about_this_form": ["This form is a minimum in r²SCAN, but not in HSE06. Relaxing it in HSE06 in our DFT code led to another structure, with a move of 0.6 Å. All values here, HSE06's included, are at r²SCAN's structure.", "This form came from a search for H on metal, which usually isn't the lowest at this charge: in r²SCAN a hydroxyl beside a metal–metal bond is often lower."], "atoms": [{"line": "O 1s of atom 101", "is": "the most changed O within 4 Å", "neighbours_(and_how_many_O_each_metal_has)": "In at 2.09 Å (5 O), In at 2.12 Å (5 O), In at 2.24 Å (6 O), In at 2.50 Å (5 O)", "from_the_defect_Å": 2.54, "in_the_perfect_film": "In at 2.12 Å (5 O), In at 2.14 Å (5 O), In at 2.23 Å (5 O), In at 2.62 Å (6 O)", "moved_from_there_Å": 0.42, "initial-state_shift_in_r²SCAN_eV": -0.15, "of_which_the_change_from_the_perfect_film_eV": -0.46, "shift_with_the_hole_eV": {"r²SCAN": -0.23, "LAK": -0.22, "HSE06": -0.23}}, {"line": "In 3d of atom 45", "is": "the nearest metal to an H on metal", "neighbours": "O at 2.14, 2.19, 2.23, 2.27 and 2.50 Å; H at 1.79 Å; nearest metal In at 3.30 Å", "from_the_defect_Å": 1.79, "in_the_perfect_film": "O at 2.10, 2.14, 2.17, 2.20 and 2.23 Å; nearest metal In at 3.22 Å", "moved_from_there_Å": 0.11, "initial-state_shift_in_r²SCAN_eV": 0.14, "of_which_the_change_from_the_perfect_film_eV": -0.25, "shift_with_the_hole_eV": {"r²SCAN": -0.09, "LAK": -0.09, "HSE06": -0.11}}], "other_atoms_within_4_Å": {"columns": "the atom (and its neighbours), its distance from the defect in Å, its initial-state shift in r²SCAN, and the change in that from the perfect film, in eV", "rows": ["In 39 (6 O and 1 H, was 6 O) 2.24 0.05 0.19", "O 165 (In3Zn) 2.31 -0.27 -0.11", "O 83 (In4) 2.61 -0.25 -0.39", "O 99 (In4) 2.70 -0.04 0.02", "O 153 (In4) 2.80 0.03 -0.20", "In 21 (5 O) 2.84 -0.22 0.02", "In 11 (5 O) 2.97 -0.08 -0.01", "O 131 (In3) 3.06 -0.41 -0.04", "In 38 (5 O) 3.28 -0.03 0.09", "O 110 (In4) 3.34 0.08 0.02", "Zn 62 (4 O) 3.56 -0.29 -0.13", "O 126 (In4) 3.66 0.18 0.01", "O 130 (In3Zn) 3.85 -0.07 -0.07", "O 108 (In3) 3.87 -0.21 -0.12", "In 10 (6 O) 3.89 -0.17 -0.08", "O 149 (In3) 3.91 -0.14 -0.04", "O 112 (In3) 3.92 -0.20 0.08", "In 56 (6 O) 4.00 -0.36 -0.36"]}, "initial-state_shifts_in_r²SCAN_of_the_cell's_102_O": {"mean_change_from_the_perfect_film_of_the_12_within_4_Å_eV": -0.11, "greatest_eV": {"here": 0.75, "at_the_same_sites_in_the_perfect_film": 0.75}, "number_over_+0.8_eV": {"here": 0, "at_the_same_sites_in_the_perfect_film": 0}}, "rough_addition_to_the_shifts_beside_the_defect_if_it_were_alone,_with_no_background_or_free_carriers,_as_a_point_charge_in_the_film's_calculated_static_permittivity_eV": -0.16, "mean_seconds_for_one_hole_on_16_vCPUs,_with_the_last_two_starting_from_r²SCAN's_orbitals": {"the start in PBEsol": 209, "r²SCAN": 304, "LAK": 434, "HSE06": 2280}, "run_times": ["r²SCAN ground state, with core levels and field gradients, in VASP, 2 runs (174 to 175 atoms): 543 to 604 s each on 16 vCPUs (AMD EPYC, Intel Xeon).", "single points with a core hole in r²SCAN, then LAK, then HSE06, in VASP, 2 runs (175 atoms): 2,649 to 3,809 s each on 16 vCPUs (AMD EPYC).", "LAK ground state, with core levels and field gradients, in VASP (175 atoms): 684 s on 16 vCPUs (AMD EPYC).", "HSE06 ground state, with core levels and field gradients, in VASP (175 atoms): 2,772 s on 16 vCPUs (Intel Xeon)."]}